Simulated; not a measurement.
{"fragment": "cyclo[C(CF3)CHC(CF3)OSiHO]", "formula": "SiC5H2O2F6", "face": "Ir(111)", "about": "Part of a network of reactions for the thermal atomic layer deposition of Ir on itself. The slab was cut from the crystal at rev-vdW-DF2's lattice (a = 3.859 Å), and is 11.1 Å thick, with its lowest 67% of atoms held. In rev-vdW-DF2's tests of this slab with Cl, CO and an adatom, a finer k-mesh than the energies' moved an energy of adsorption by up to 0.02 eV (1.0%), a wider cell (where the site was the same) by 0.05 eV (2.3%), and more held layers by 0.06 eV (2.9%), where the percentages are of those energies' mean size.", "method": "Plane-wave PAW DFT. rev-vdW-DF2 made the structures and vibrations, from starts that learned potentials proposed, and r²SCAN+rVV10, optB88-vdW and RPBE are single points on those structures. optB88-vdW is close kin to rev-vdW-DF2, so their agreement shows little, and RPBE has no dispersion, so it binds large fragments too weakly. A star marks what is adsorbed. Each fragment is alone in its cell on a clean face, where a film that grows is crowded and rough. Energies are electronic, with no zero-point energy unless they say so. The slab is Ir150, with its lowest 100 atoms held, in a cell of 1.61 nm² by 30 Å, with a dipole correction. Its k-mesh is 2×2 shifted for structures and 3×3 shifted for energies, which are extrapolated from a Gaussian smearing of 0.2 eV. Each energy had a search for lower electronic states. rev-vdW-DF2's also tested for a magnet, and the other methods have spin only where it found one. Free molecules and solids were relaxed in rev-vdW-DF2 too, in cells and meshes of their own, and each method has one cutoff for them and the slab. Atoms count as bonded within 1.22 times the sum of their covalent radii plus 0.1 Å, and hollows of different stacking aren't told apart. Wavenumbers are with the slab held still, so by the reduced mass the stretch of a bond to one of its atoms is too low, by up to about half where that atom is much the lighter.", "search": "The learned potential PET-MAD relaxed 112 starts, which were made by docking it at random sites. It then tried 96 changes to the lowest. Another learned potential relaxed 144 more starts. DFT relaxed 3 of the proposed structures.", "known_errors": ["Against 9 binding energies of H, O and small molecules on Ru, Rh and Ir, derived from measurements, the mean absolute error was 0.33 eV (29% of the mean size) in rev-vdW-DF2, 0.49 (43%) in r²SCAN+rVV10, 0.33 (29%) in optB88-vdW and 0.29 (25%) in RPBE. In rev-vdW-DF2, all of them were too strong. RPBE's error is mostly that of NH₃ and two alkanes, which it binds too weakly or not at all. In rev-vdW-DF2, 7 differences between them of over 0.2 eV (0.61 on average) were 25% off, and 100% had the right sign. So rev-vdW-DF2 missed our pass mark (0.2 eV and 25%, with differences under 50% off and 85% right in sign). Trends between faces are barely tested. No measured case had a halogen, a precursor or a large ligand, or was on Mo or a compound.", "A random 75 early fragments were searched again, about three times as hard and from another seed. In rev-vdW-DF2 that found a state over 0.1 eV lower (3% of a mean formation energy) in 6 of them, by at most 0.8 eV. The larger ones among them had had about 50 to 65 starts on PET-MAD, where later ones have 112."], "first_starts_that_became_something_else_on_PET-MAD": {"cyclo[C(CF3)CHC(CF3)OSiO]* + H*": 11, "cyclo[C(CF3)CC(CF3)OSiHO]* + H*": 11, "cyclo[C(CF3)(CHC(CF3)(O))OSi]* + H*": 1, "[F][C]([F])([F])[C]12[O][SiH]134[O][C]3([C]([F])([F])[F])[CH]24*": 1, "others": 6}, "formation_energy_eV": {"reaction": "6 HF(g) + 5 CH4(g) + 2 H2O(g) + SiH4(g) → cyclo[C(CF3)CHC(CF3)OSiHO]* + 16 H2(g)", "rev-vdW-DF2": 5.66, "r²SCAN+rVV10": 5.72, "optB88-vdW": 5.39, "RPBE": 9.65, "range": "4.26 eV, 64% of their mean size (0.33 eV without RPBE)", "signs": "agree"}, "in_rev-vdW-DF2": {"bonded": "C to 1 Ir (×3); Si to 1 Ir", "bonds_to_the_slab_Å": {"C5–Ir(s)": [2.15], "C6–Ir(s)": [2.24], "C8–Ir(s)": [2.18], "Si14–Ir(s)": [2.32]}, "own_bonds_Å": {"F1–C2": 1.36, "C2–F3": 1.34, "C2–F4": 1.35, "C2–C5": 1.54, "C5–C6": 1.5, "C6–C8": 1.45, "C8–C9": 1.53, "C9–F10": 1.36, "C9–F11": 1.35, "C9–F12": 1.35, "C8–O13": 1.37, "O13–Si14": 1.71, "Si14–H15": 1.48, "C5–O16": 1.4, "Si14–O16": 1.68}, "bader_charge_e": 0.21, "bader_charges_e": {"F1": -0.64, "C2": 1.75, "F3": -0.63, "F4": -0.61, "C5": 0.46, "C6": -0.1, "C8": 0.53, "C9": 1.76, "F10": -0.64, "F11": -0.61, "F12": -0.63, "O13": -1.28, "Si14": 2.68, "O16": -1.28}, "work_function_eV": {"clean": 5.75, "with_it": 5.84}, "d_band_centre_of_the_bonded_atoms_when_clean_eV": -2.13, "largest_move_of_a_slab_atom_Å": 0.28, "wavenumbers_cm-1": "42 58 61 71 76 83 106 139 184 206 208 271 286 300 313 353 378 405 407 438 485 515 539 544 606 623 667 711 719 735 752 776 803 825 921 973 1004 1067 1087 1092 1100 1130 1175 1221 1231 1352 2220 3003", "poses_and_their_eV_above_it_on_the_structures_mesh": [["C to 1 Ir (×3); Si to 1 Ir", 0.0], ["C to 1 Ir (×3); O to 1 Ir; Si to 2 Ir", 0.31]], "structure_Å": "F1 0.00 0.00 2.78; C2 0.01 1.31 3.14; F3 -1.25 1.76 3.12; F4 0.45 1.35 4.42; C5 0.94 2.17 2.25; C6 2.33 1.60 2.18; H7 2.40 0.53 2.40; C8 3.52 2.38 2.44; C9 4.64 1.69 3.22; F10 4.73 0.37 2.94; F11 4.39 1.80 4.55; F12 5.85 2.25 3.00; O13 3.45 3.69 2.86; Si14 2.06 4.53 2.36; H15 1.96 5.70 3.26; O16 0.85 3.45 2.82; Ir(s) 0.59 2.14 0.13; Ir(s) 3.40 2.12 0.28; Ir(s) 2.01 4.57 0.04"}, "run_times": ["a search for a fragment's poses with the learned potential PET-MAD (166 atoms): 1,426 s on 16 vCPUs (Intel Xeon).", "relaxations with a learned potential, and not DFT (166 atoms): 36 s on one shared H100.", "rev-vdW-DF2 relaxation of a slab, 4 runs (150 to 166 atoms): 177 to 1,085 s each on 16 vCPUs (AMD EPYC, Intel Xeon).", "a run of the DFT code that needed more memory, 2 runs (150 to 166 atoms): 260 to 525 s each on 16 vCPUs (AMD EPYC, Intel Xeon).", "rev-vdW-DF2 single point on a slab, with a search for lower electronic states, 2 runs (150 to 166 atoms): 706 to 962 s each on 32 vCPUs (AMD EPYC).", "r²SCAN+rVV10 single point on a slab, with a search for lower electronic states, 2 runs (150 to 166 atoms): 475 to 1,019 s each on 16 vCPUs (AMD EPYC, Intel Xeon).", "optB88-vdW single point on a slab, with a search for lower electronic states, 2 runs (150 to 166 atoms): 189 to 535 s each on 16 vCPUs (AMD EPYC, Intel Xeon).", "RPBE single point on a slab, with a search for lower electronic states, 2 runs (150 to 166 atoms): 123 to 245 s each on 16 vCPUs (AMD EPYC).", "rev-vdW-DF2 single point on a slab, with a search for lower electronic states (150 atoms): 111 s on 16 vCPUs (AMD EPYC).", "rev-vdW-DF2 force constants of an adsorbate by finite differences in the DFT code, 3 runs (166 atoms): 1,841 to 5,241 s each on 16 vCPUs (AMD EPYC, Intel Xeon)."]}